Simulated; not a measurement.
{"formula": "Nd3Si2O8Cl", "space_group": "C2/c", "property": "large polarons", "method": {"name": "r²SCAN, by Fröhlich's model and Feynman's solution of it, from the band masses, the Born charges and the vibrations at Γ", "program": "our DFT code", "known_error": "In our tests on six simple semiconductors and halides, the electrons' coupling lay within 20% of the value that follows from measurements in five (listed by Devreese, arXiv:cond-mat/0004497) and was half of it in CuCl (whose measured phonon we took from memory), and holes, edges of d or f bands and compounds of Pb, Bi or Po weren't tested; none of those tests used our PAW files with 4f in the core."}, "notes": ["With 4f held in the core, the band edges are those of the other electrons, and the real crystal may have a 4f level between them.", "Masses are in electron masses, at the polar phonons' energy from each band edge, and α is the Fröhlich coupling. The model leaves out short-range forces, which can trap a carrier whatever its α.", "Here k is in the reciprocal vectors of the cell that is given.", "The remaining notes are on the crystal's structure and ground state.", "Nd is calculated as trivalent, with its 4f electrons held in the core, so their moment and levels are left out. Its PAW file is pslibrary's, regenerated with an added f projector that was set by agreement with VASP.", "The gap in r²SCAN is usually too narrow, but the 4f levels that are left out, above all Pr's and Tb's, can really lie inside a wide gap, and make the real one narrower still."], "values": {"electron_frohlich_coupling": 3.62, "electron_polaron_binding_meV": 201, "electron_polaron_mass_m_e": 2.7, "hole_frohlich_coupling": null, "hole_polaron_binding_meV": null, "hole_polaron_mass_m_e": null, "mean_longitudinal_polar_phonon_meV": 53}, "structure": {"cell": {"a": 14.138, "b": 6.423, "c": 8.778, "beta": 98.27}, "sites": [["Nd", "4e", 0, 0.0729, 0.25], ["Nd", "8f", 0.1861, 0.394, 0.672], ["Si", "8f", 0.1583, 0.0536, 0.0259], ["O", "8f", 0.0773, 0.1265, 0.5334], ["O", "8f", 0.1452, 0.2375, 0.1464], ["O", "8f", 0.1541, 0.1127, 0.8458], ["O", "8f", 0.238, 0.4416, 0.419], ["Cl", "4e", 0, 0.5234, 0.25]], "relaxed_in": "r²SCAN", "starting_structure": "a measured one from the Crystallography Open Database"}, "ground_state": {"method": "r²SCAN", "program": "our DFT code", "energy_above_hull_meV_per_atom": 0, "magnetic_order_without_4f_moments": "none"}, "notes_on_the_results": {"notes": ["ε∞ is 3.53 and ε₀ is 12.3, and 1/ε∞ − 1/ε₀, as a mean over directions, is 0.202. The longitudinal polar modes that screen most lie between 36 and 124 meV. One mean stands for them only roughly.", "Electrons, at Γ: the conductivity mass is 0.99, and α uses ⟨√m⟩² = 1.1. Summed over the polar modes, α is 3.62, and with a mean phonon of 53 meV the length √(ħ/2mω) is 7.9 Å. The polaron is bound by 201 meV, and its mass is 2.7. With the band's anisotropy, the coupling is taken to add to the polaron's mass as α = 4.18 would in a round band. By direction and band, the masses run from about 0.54 to 2.8 or more, so one mass stands for them only roughly.", "Holes, at Γ: the conductivity mass is 2.1, and α uses ⟨√m⟩² = 2.3. Summed over the polar modes, α is 5.14, and with a mean phonon of 53 meV the length √(ħ/2mω) is 5.6 Å. The polaron is bound by 293 meV, and its mass is 12. With the band's anisotropy, the coupling is taken to add to the polaron's mass as α = 5.64 would in a round band. By direction and band, the masses run from about 1.3 to 4.6 or more, so one mass stands for them only roughly. The polaron's mass is unsure, since at so strong a coupling it rises steeply with any error in α, and the carrier may trap itself. None of these numbers for the holes counts as a value, since in r²SCAN another valley at a point near k = (1, 0.37, 0), or a flat stretch of the band, lies within 0.05 eV of their edge, and the model leaves that out."]}, "run_times": {"this_property": ["Our DFT code, r²SCAN DFPT Γ-point phonons, permittivity and Born charges with their ground state (28 atoms, 30 k-points): 22 min on 16 vCPUs (Intel Xeon).", "Our DFT code, r²SCAN single point with band energies, 3 runs (28 atoms, 30 k-points): from 9 s (bands at 15 k-points) to 72 s (bands at 105 k-points) on 16 vCPUs (Intel Xeon), summing to 1.8 min.", "Together these used 6.3 vCPU-hours."]}}